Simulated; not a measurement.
{"formula": "MgWO4", "space_group": "P2/c", "property": "an insulator's optical gap, which is its quasiparticle gap less the exciton's binding", "method": {"name": "G₀W₀ with the Bethe–Salpeter equation, starting from the crystal as relaxed in r²SCAN", "program": "dft", "as_run": ["Optical gap by G₀W₀ and the Bethe–Salpeter equation, in the DFT code, from r²SCAN's states on its structure from r²SCAN. Spin–orbit coupling, phonons and the ions' screening are left out."], "by_quantity": ["optical gap: G₀W₀ and the Bethe–Salpeter equation, for the lowest exciton, which may be dark or indirect"], "in_general": "The lowest singlet exciton's binding energy is taken off G₀W₀'s gap from r²SCAN, which copper can make 1 eV too low. Spin–orbit coupling, phonons and the ions' screening are left out. The result missed 45 measured optical gaps above 3 eV by 0.4 eV on average, against HSE06's 0.8. It was 0.3 eV too high in d⁰ and f⁰ oxides under 5 eV, probably partly because our basis is incomplete, and averaged 0.3 too low above 5 eV. The DFT code calculates the quasiparticle levels and solves the equation. Our own scripts extrapolate both in k-points and basis, subtract the binding from the gap, and use the Wannier–Mott formula for an exciton that is too wide.", "caveats": ["No parameter was fitted to measurement, but r²SCAN is G₀W₀'s usual start here because it came nearest to measured gaps in tests, which may have included this crystal."]}, "notes": ["Optical gap by G₀W₀ and the Bethe–Salpeter equation, in the DFT code, from r²SCAN's states on its structure from r²SCAN. Spin–orbit coupling, phonons and the ions' screening are left out."], "values": {"optical_gap_by_G₀W₀_and_the_Bethe–Salpeter_equation_in_eV": 4.33, "energy_of_the_lowest_direct_exciton_by_G₀W₀_and_the_Bethe–Salpeter_equation_in_eV": 4.36, "excess_of_the_least_direct_gap_over_the_band_gap_by_G₀W₀_before_the_exciton_in_eV": 0.03, "binding_energy_of_the_exciton_that_the_optical_gap_counts_in_eV": 1.08, "band_gap_by_G₀W₀_before_the_exciton_in_eV": 5.41, "is_found_to_have_a_dark_or_weak_lowest_exciton_with_no_bright_line_within_0.4_eV_(counted_as_no_if_its_brightness_isn't_calculated)": false}, "structure": {"cell": {"a": 4.685, "b": 5.687, "c": 4.923, "beta": 90.5}, "sites": [["Mg", "2e", 0, 0.1712, 0.25], ["W", "2f", 0.5, 0.6827, 0.25], ["O", "4g", 0.243, 0.1229, 0.5995], ["O", "4g", 0.284, 0.3925, 0.0634]], "relaxed_in": "r²SCAN", "starting_structure": "a measured one from the Crystallography Open Database"}, "notes_on_the_results": {"notes": ["Band gap by G₀W₀: 5.41 eV, indirect, from the zone-boundary point k = (0.5, 0, 0) to the zone-boundary point k = (0, 0.5, 0). The least direct gap is 5.44 eV, at the zone-boundary point k = (0, 0.5, 0). Other k-points, in another valley or along a flat band, lie so near an edge in energy that whether the gap is direct is too close to tell. Taken at face value, the valence band is about as high at a point near k = (0.26, 0, −0.27) as at the zone-boundary point k = (0.5, 0, 0). Here k is in the reciprocal axes of the conventional cell.", "On r²SCAN's bands, all moved by one shift, the equation binds the lowest singlet exciton by 1.21 eV below the least direct gap, with an electronic permittivity of 3.81 in the random-phase approximation, after numerical corrections to the 1.19 and 1.19 eV that meshes of 100 and 160 k-points give. On G₀W₀'s own levels, by a run on a coarse mesh, that becomes 1.08 eV.", "The lowest singlet is dark, with an oscillator strength under 0.0001 per nm³. It sets the optical gap all the same, since it can still absorb a little, by itself or with a phonon. The first bright line lies about 137 meV above it.", "Optical gap: 4.33 eV, with a numerical error of about 0.08 eV. The binding energy is taken off the band gap, which lies a little under the least direct one.", "Spin–orbit coupling changes r²SCAN's gap by under 0.02 eV, which isn't included."], "on_the_method": {"uncertainty_of_the_calculation": {"optical gap": "0.08 eV"}}}, "run_times": {"this_calculation": ["G₀W₀@r²SCAN quasiparticle energies with their ground state, 6 runs (12 atoms): from 18 s (4 k-points, 346 bands, 100 eV screening cutoff) to 7.6 min (4 k-points, 1,310 bands, 260 eV screening cutoff) on 4 vCPUs (Intel Xeon), summing to 18 min.", "r²SCAN single point with band energies, 3 runs (12 atoms): from 10 s (300 k-points, bands at 1 k-point) to 14 s (300 k-points, bands at 32 k-points) on 4 vCPUs, summing to 35 s.", "r²SCAN single point with band energies (12 atoms, 300 k-points, bands at 53 k-points): 14 s on 16 vCPUs (Intel Xeon).", "r²SCAN DFPT permittivity and Born charges with their ground state (12 atoms, 90 k-points): 1.7 min on 16 vCPUs (Intel Xeon).", "BSE@r²SCAN singlet and triplet excitons with their ground state and RPA screening, 5 runs (12 atoms): from 61 s (4×4×4 k-mesh, 16 valence and 6 conduction bands, 105 empty bands in the screening, 50 eV screening cutoff) to 3.7 min (4×4×4 k-mesh, 24 valence and 17 conduction bands, 344 empty bands in the screening, 110 eV screening cutoff) on 16 vCPUs (Intel Xeon), summing to 12 min.", "BSE@G₀W₀@r²SCAN singlet exciton with its quasiparticle energies and ground state (12 atoms, 100 k-points, 16 valence and 6 conduction bands, 298 empty bands in the screening, 100 eV screening cutoff): 12 min on 16 vCPUs (AMD EPYC).", "r²SCAN+SOC single point with band energies (12 atoms, 72 k-points, with a search for the band edges over many further k-points): 4.4 min on 16 vCPUs (Intel Xeon).", "Together these used 9.3 vCPU-hours."]}}